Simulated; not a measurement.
{"material": "amorphous Zr₂Al₂O₇", "defect": "Mg in place of Al", "method": "These results are calculated by density functional theory, in the hybrid HSE06 unless a key names another functional. The film is modelled by 6 periodic cells, with no surface, which were chosen from 8 for a low energy and a wide gap. First the learned potential PET-MAD-S 1.6 quenched them from the melt at about 60 K/ps, with springs to keep hot anions from pairing. r²SCAN then aged each by keeping whichever of over 100 local disturbances lowered it, and r²SCAN+rVV10 relaxed it to zero stress. Plain r²SCAN then relaxed its atoms once more. Each site is a random Al atom of a cell. The film only relaxes about the defect, and isn't melted or annealed with it, so an impurity that was there during growth may be bonded otherwise. Our plane-wave PAW DFT code relaxed each charge at fixed volume and spin, first in r²SCAN (500 eV) from distorted starts and from the neighbouring charges' structures, and then in HSE06 (450 eV) from the best of those, at Γ. Spin–orbit coupling and zero-point motion are left out. Charged cells have Kumagai and Oba's correction, and vertical levels that of Gake et al., both in our own code, with the film's dielectric constants from perturbation theory in r²SCAN, at Γ in one to three of its cells.", "known_error": "In our tests, mostly on vacancies, H and main-group guests in oxides and nitrides, a site's thermodynamic level in HSE06 moved by 0.05 eV in VASP at the same structures (root mean square), by 0.2 in a cell four times as large, and by 0.2 with 60% more starts, which moved a mean of six sites by 0.1. Most hardly moved, and a few by 1 eV or more. Those starts moved HSE06's vertical levels by 0.4 eV, and formation energies in both HSE06 and r²SCAN by 0.2, apart from two sites in Si₃N₄. Where we compared them, HSE06's gaps of such cells lay from about 1.5 eV under measured ones (SiO₂ and AlN) to about 1 over (Nb₂O₅), so whether a level near an edge is in a real film's gap isn't settled.", "check_against_measurements": "In HSE06, eleven vertical levels in amorphous oxides were 0.9 eV from measured absorption, photoemission and detrapping energies (root mean square), which misses our bar of 0.6, though an absorption also has the attraction that these leave out. The error in a change was 1.2 eV, against 2.1 for predicting none. HSE06's thermodynamic levels in two silicate glasses failed against redox potentials in melts: under 80% of pairs were in order, and changes were worse than predicting none. A melt compensates each charge and these cells don't, and the errors follow the defect's charge, by about 1 eV for each unit.", "definitions": "A level is the Fermi level at which two relaxed charges are equal in energy, whatever barrier lies between them. A vertical level keeps the atoms of its first charge, and has no attraction between electron and hole. Each method's edges are its own highest filled and lowest empty levels of the same cell with nothing added. They can be tail states, and they and the film's own traps can lie on the miscoordinated atoms that a fast quench leaves. U is the level at which a charge gains an electron less that at which it loses one. It is given only at sites where every carrier is on or beside the defect, and the spin on the Mg changes in both steps with no bond between anions made or broken, so its mean needn't be the difference of the mean levels. A carrier counts as spread if under about half of it lies in a sphere of 15 atoms' volume. So small a cell can't hold a shallow, hydrogen-like state. A state with no unpaired electron is spin-restricted. Each method has its own state of each charge, which is the lowest that it found, except that one with a spread carrier has to be 0.7 eV lower to count, and one with a carrier trapped elsewhere 0.5 eV. Charges that weren't tried can be lower, as the film itself can trap further carriers. A bond is any contact within 0.45 Å of the covalent radii's sum that no third atom bridges at over 80°. Formation energies have the Fermi level at the method's own valence edge, and exchange atoms with hcp Mg and fcc Al. They leave out what the glass itself gained, where undoing the defect shows a gain. If the Mg held all the change, its formal valence would be the charge plus 3. An atom's spin or share is that in its Voronoi cell.", "charges_tried": ["0", "−1"], "site": "2 of 6", "place_angstrom": [3.51, 9.02, 5.2], "bonds_of_the_Al_that_was_there_in_r2scan": "O at 1.85, O at 1.88, O at 1.88, O at 1.90, O at 2.00, O at 2.16 Å", "the_host_cells_atoms_by_number_of_bonds_in_r2scan": {"Al": {"4": 7, "5": 10, "6": 3}, "O": {"2": 1, "3": 44, "4": 24, "5": 1}, "Zr": {"5": 1, "6": 4, "7": 10, "8": 5}}, "structure_before_relaxing_made_from_the_r2scan_host": {"lattice_angstrom": [[10.906, -0.056, -0.169], [-0.057, 10.584, 0.031], [-0.17, 0.031, 10.558]], "positions_angstrom": {"Al1": [3.55, 3.93, 9.39], "Al2": [6.1, 5.06, 1.66], "Al3": [6.37, 8.73, 8.16], "Al4": [2.34, 6.41, 5.36], "Al5": [7.37, 2.56, -0.12], "Al6": [3.26, 8.27, 7.89], "Al7": [9.19, 10.02, 7.3], "Al8": [7.34, 7.09, 10.39], "Al9": [6.21, 3.18, 7.43], "Al10": [3.85, 9.82, 2.45], "Al11": [1.69, 1.82, 9.35], "Al12": [5.55, 7.2, 3.31], "Al13": [10.15, 10.46, 10.35], "Al14": [8.52, 5.2, 7.94], "Al15": [10.39, 1.71, 5.35], "Al16": [9.75, 10.48, 2.83], "Al17": [2.32, 9.44, 0.17], "Al18": [0.51, 7.87, 9.12], "Al19": [1.7, 11.08, 6.83], "O20": [8.63, 7.05, 11.61], "O21": [9.28, 9.27, 5.56], "O22": [7.06, 4.76, 7.01], "O23": [3.32, 0.02, 4.25], "O24": [10.43, 8.75, 7.73], "O25": [4.67, 5.93, 2.3], "O26": [8.99, 6.41, 6.73], "O27": [6.18, 1.02, -0.25], "O28": [7.41, 1.8, 1.68], "O29": [6.36, 7.21, 7.3], "O30": [5.49, 0.22, 2.3], "O31": [6.04, 6.27, 0.26], "O32": [1.94, 3.55, 8.69], "O33": [9.99, 4.17, 8.03], "O34": [9.24, 3.93, 2.27], "O35": [2.39, 9.46, 6.8], "O36": [4.09, 9.04, 0.71], "O37": [6.7, 1.2, 4.71], "O38": [6.93, 7.88, 4.49], "O39": [4.21, 8.38, 3.57], "O40": [0.64, 4.02, 0.69], "O41": [9.15, 10.62, 1.08], "O42": [0.5, 9.16, -0.08], "O43": [4.7, 9.33, 8.39], "O44": [0.96, 0.86, 5.25], "O45": [6.14, 3.69, 0.49], "O46": [4.06, 6.75, 8.67], "O47": [0.84, 3.34, 3.15], "O48": [7.54, 2.78, 8.6], "O49": [1.65, 8.02, 4.74], "O50": [10.92, 3.38, 5.59], "O51": [9.26, 1.2, 6.61], "O52": [9.32, 6.59, 4.29], "O53": [0.67, 1.4, 7.9], "O54": [0.88, 6.72, 7.64], "O55": [3.35, 5.02, 0.09], "O56": [2.49, 0.24, 9.57], "O57": [-0.05, 6.53, 10.08], "O58": [3.41, 3.38, 2.35], "O59": [6.54, 8.3, 1.95], "O60": [11.32, 0.77, 2.28], "O61": [11.07, 1.51, 10.19], "O62": [7.11, 5.95, 2.95], "O63": [2.27, 8.2, 9.41], "O64": [4.89, 4.11, 8.3], "O65": [5.38, 5.88, 4.95], "O66": [2.07, 9.42, 2.02], "O67": [2.35, 6.92, 1.37], "O68": [2.64, 5.55, 3.83], "O69": [3.66, 2.33, 10.12], "O70": [8.97, 2.99, 10.47], "O71": [9.2, 0.17, 8.93], "O72": [9.46, 1.5, 3.8], "O73": [3.62, 7.45, 6.23], "O74": [7.02, 8.71, 9.83], "O75": [3.27, 2.56, 4.76], "O76": [5.43, 3.31, 5.74], "O77": [3.28, 1.29, 7.22], "O78": [8.42, 4.11, 4.71], "O79": [0.2, 5.95, 2.46], "O80": [8.19, 5.76, 9.53], "O81": [10.3, 8.76, 2.85], "O82": [5.84, 3.52, 2.98], "O83": [8.05, 9.89, 3.18], "O84": [5.15, 9.82, 5.7], "O85": [5.7, 1.45, 7.48], "O86": [7.44, 9.72, 7.21], "O87": [2.92, 5.02, 6.4], "O88": [0.59, 5.84, 5.43], "O89": [3.26, 0.96, 1.84], "Zr90": [4.24, 4.26, 4.19], "Zr91": [4.08, 6.97, 0.2], "Zr92": [8.42, 7.77, 2.87], "Zr93": [4.92, 5.83, 7.11], "Zr94": [7.63, 2.58, 3.56], "Zr95": [2.12, 1.52, 3.42], "Zr96": [1.18, 7.86, 2.78], "Zr97": [10.49, 2.47, 1.46], "Zr98": [7.51, 5.91, 5.24], "Zr99": [4.69, 1.32, 5.65], "Zr100": [6.97, 10.15, 1.22], "Zr101": [7.13, 9.82, 5.18], "Zr102": [10.48, 7.59, 5.98], "Zr103": [9.57, 2.16, 8.51], "Zr104": [4.47, 0.68, 8.89], "Zr105": [0.96, 4.65, 7.22], "Zr106": [4.93, 2.12, 1.46], "Zr107": [10.36, 4.63, 3.93], "Zr108": [2.13, 4.92, 1.82], "Zr109": [9.77, 5.38, 10.95], "Mg110": [3.51, 9.02, 5.2]}}, "gap_in_hse06_ev": 5.45, "gap_in_r2scan_ev": 4.21, "levels": [{"charges": "0/−1", "above_valence_edge_in_hse06_ev": 0.99, "below_conduction_edge_in_hse06_ev": 4.46, "above_valence_edge_in_r2scan_ev": 0.28, "notes_on_hse06": ["Here the spin changes on the atoms beside the Mg, and hardly on the Mg itself."]}], "vertical_levels": [{"from_charge": "0", "to_charge": "−1", "above_valence_edge_in_hse06_ev": 2.54, "below_conduction_edge_in_hse06_ev": 2.9}], "states_in_hse06": [{"charge": "0", "unpaired_electrons": 1, "carriers": "on or beside the defect", "lowest_of_the_charges_tried_at_fermi_levels": "below 0.99 eV", "formation_energy_in_r2scan_ev": 3.1, "bonds_of_the_added_Mg": "O at 1.99, O at 1.99, O at 2.08, O at 2.13, O at 2.14, O at 2.14 Å", "atoms_with_most_spin": [{"atom": "O84", "spin": 0.81, "from_the_added_atom_angstrom": 2.1, "bonds": "Mg at 2.13, Zr at 2.19, Zr at 2.21 Å"}], "unpaired_electrons_tried_in_either_method": [1], "starts": {"HSE06": 3, "r²SCAN": 8}, "largest_force_ev_per_angstrom": 0.014, "relaxed_positions_of_atoms_that_moved_over_0.15_angstrom": {"Al8": [7.3, 7.21, 10.58], "Al12": [5.46, 7.02, 3.49], "O20": [8.7, 6.92, 11.69], "O23": [3.56, 0.15, 4.21], "O25": [4.61, 5.76, 2.42], "O29": [6.34, 7.2, 7.09], "O30": [5.58, 0.17, 2.17], "O35": [2.18, 9.39, 6.91], "O39": [4.33, 8.36, 3.44], "O41": [9.25, 10.74, 1.07], "O43": [4.71, 9.33, 8.23], "O49": [1.5, 7.92, 4.71], "O59": [6.94, 8.37, 1.55], "O74": [7.09, 8.68, 9.64], "Zr100": [7.12, 10.27, 1.09], "Zr101": [7.26, 9.88, 5.08], "Mg110": [3.31, 8.98, 5.14]}}, {"charge": "−1", "unpaired_electrons": 0, "lowest_of_the_charges_tried_at_fermi_levels": "above 0.99 eV", "formation_energy_in_r2scan_ev": 3.39, "correction_included_in_hse06_ev": 0.09, "bonds_of_the_added_Mg": "O at 1.98, O at 1.99, O at 2.04, O at 2.06, O at 2.22, O at 2.29 Å", "unpaired_electrons_tried_in_either_method": [0], "starts": {"HSE06": 1, "r²SCAN": 6}, "largest_force_ev_per_angstrom": 0.034, "relaxed_positions_of_atoms_that_moved_over_0.15_angstrom": {"Al8": [7.29, 7.23, 10.6], "Al12": [5.46, 7.0, 3.48], "O20": [8.7, 6.94, 11.7], "O23": [3.45, 0.12, 4.13], "O25": [4.6, 5.74, 2.41], "O29": [6.33, 7.21, 7.12], "O35": [2.19, 9.38, 6.92], "O39": [4.32, 8.33, 3.42], "O49": [1.51, 7.92, 4.72], "O59": [6.91, 8.36, 1.57], "O74": [7.08, 8.69, 9.67], "Zr100": [7.09, 10.27, 1.12]}}]}